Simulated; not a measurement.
{"formula": "ZrSn2O6", "space_group": "P-31m", "property": "Mössbauer parameters", "of": {"nucleus": "119Sn"}, "method": {"name": "r²SCAN", "program": "dft", "known_error": "In our tests its isomer shifts missed 27 measured ones by 0.12 mm/s on average, and its splittings were typically a quarter off, and too large for tin(II)."}, "notes": ["The parameters are for atoms at rest. Velocities are for the γ ray of 23.87 keV. The splitting has the sign of eQVzz, for the excited level's tabulated quadrupole moment Q of −132 mb (Stone, IAEA, INDC(NDS)-0833, 2021).", "The isomer shift is against CaSnO₃ or SnO₂, from the density at the nucleus by a straight line that is fitted to the measured shifts of 27 sites. How well it ranks similar crystals hasn't been tested.", "Spin–orbit coupling is left out, which can move the gradients at and beside Sn. In our tests it moved some heavy elements' by next to nothing, and Bi's in Bi₂Se₃ by over half.", "The remaining notes are on the crystal's structure and ground state.", "The gap in r²SCAN is typically 20 to 30% too narrow, by our tests."], "values": {"sites": {"Sn": {"isomer_shift_mm_per_s": 0.13, "quadrupole_splitting_mm_per_s": -0.38, "Vzz_1e21_V_per_m2": 4.59, "asymmetry": 0, "Vzz_axis": "along c"}}}, "structure": {"cell": {"a": 5.266, "c": 4.579}, "sites": [["Zr", "1a", 0, 0, 0], ["Sn", "2d", "1/3", "2/3", 0.5], ["O", "6k", 0.3358, 0, 0.2594]], "relaxed_in": "r²SCAN", "starting_structure": "a calculated one from the Alexandria database"}, "ground_state": {"method": "r²SCAN", "program": "dft", "energy_above_hull_meV_per_atom": 99, "magnetic_order": "none"}, "notes_on_the_results": {"notes": ["By Löwdin's projections, Sn's valence shell holds 0.81 s and 1.46 p electrons, of which the p orbital along the axis of Vzz holds 0.47 electrons, and the two across it 0.49 each on average. These counts move charge from anions to cations, so they compare only between sites with like neighbours, and to about 0.03 electron. In our tests an imbalance of under 0.2 electron followed the gradient poorly. In a few test crystals an s electron was worth about +3.6 mm/s of shift, and a p electron −0.4."]}, "run_times": {"this_property": ["r²SCAN single point with electric field gradients (9 atoms, 392 k-points): 6 s on 4 vCPUs (AMD EPYC).", "r²SCAN single point (9 atoms, 392 k-points): 8 s on 4 vCPUs (AMD EPYC).", "Together these used 56 vCPU-seconds."]}}